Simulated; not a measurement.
{"title": "The residual resistivity of RhAl (CsCl type) with Ni on sites of Rh, 2.8 for each 100 of all its sites, which is 6% of its Rh sites", "composition, at.%": {"Rh": 47.2, "Al": 50.0, "Ni": 2.8}, "the perfect crystal": "RhAl (CsCl type), Pm-3m (221)", "series": ["The residual resistivity of RhAl (CsCl type) with Ni on sites of Rh", "The residual resistivity of RhAl (CsCl type) with defects, about 3 for each 100 of all the crystal's sites", "The residual resistivity of aluminides with Ni on sites of the other element, about 3 for each 100 of all the crystal's sites"], "method": "The Kubo–Greenwood formula, summed by our own script on the levels and velocities of plane-wave PAW DFT in VASP 6.6.1, in r²SCAN, PBEsol and LDA, all on structures that PBEsol relaxed at 400 eV on 2×2×2 k-points. Each method has one self-consistent run on each cell, on 8 other inequivalent k-points, at 400 eV, with a Gaussian smearing of 0.1 eV and the PBE PAW datasets Al, Ni and Rh. These cells have no spin, since PBEsol, begun with parallel moments, had kept none over 0.15 μB by the end of its relaxation, though its iterations can lose weak ones. A periodic cell conducts perfectly by itself, so each one's conductivity, as a mean over directions, was summed with an added scattering rate η of 0.1 to 0.5 eV (a Lorentzian's half width), and fitted to 1/(ρ + aη) + cη. The result is the cells' mean ρ, and the extrapolation is our own. The atoms are at rest, so it leaves out phonons, as well as grain boundaries, surfaces, spin–orbit coupling and localisation beyond the cell.", "structures found by": "Three supercells of different shapes each had 106 Rh and 106 Al sites. In each, 6 random Rh atoms were replaced by Ni. Each cell was shaken and relaxed on the learned potential PET-MAD, and PBEsol then relaxed its atoms and its cell. The disorder is frozen in, and wasn't annealed. We didn't calculate whether the crystal would hold so much, or would hold it in this form, so a real film may instead have other defects, clusters or a second phase.", "our tests": "We compared about 680 of our results with about 3 defects for each 100 sites, in PBEsol, with the dilute limit by another method and program, which they needn't match exactly. In hosts with ample carriers, about 530 defects with no spin gave a median of 0.99 times that limit, with four fifths between 0.78 and 1.22 times, and all between 0.3 and 2.5. Another 70 weak scatterers, whose limit is under 5 µΩ·cm, gave 0.8 to 2.3 times, and 34 that were run with spin 0.2 to 1.9. In semimetals and other hosts with few carriers, 46 gave 0.1 to 3.3 times. That leaves out the cases that we call unresolved and ten whose guests lay in another place, and no larger amount was compared. The functionals share these errors, so their spread is no bound on them.", "lab check": "This method narrowly passed its lab check on crystals. r²SCAN (or PBEsol, for three with moments) was off by a factor of 1.32 on average, where our limit for passing is 1.35, against the measured residual resistivities of 21 crystals with 2 to 26% of vacancies or solutes. It gave 0.6 to 1.3 times the measured value, but 3.5 times for one nitride whose perfect crystal is unstable. It put in the right order all ten pairs that differ only in amount, and whose measured values differ by over 20%. None had interstitials or exchanged atoms, and none was of NiAl, TiN, Ru, Mo, Rh or Ir.", "doubts": ["Some of these results are doubtful; see the notes after them."], "results": {"r²SCAN": {"the residual resistivity, in µΩ·cm": 13.5, "the same from each cell alone, µΩ·cm": [15.6, 11.1, 13.8], "the same from η of 0.2 to 0.6 eV, µΩ·cm": 16.6, "the same for the perfect crystal, which should give zero, µΩ·cm": 0.7, "states at the Fermi level, per eV and atom": 0.33, "the perfect crystal's states there": 0.23}, "PBEsol": {"the residual resistivity, in µΩ·cm": 13.0, "the same from each cell alone, µΩ·cm": [15.5, 11.2, 12.3], "the same from η of 0.2 to 0.6 eV, µΩ·cm": 15.9, "the same for the perfect crystal, which should give zero, µΩ·cm": 0.7, "states at the Fermi level, per eV and atom": 0.36, "the perfect crystal's states there": 0.25}, "LDA": {"the residual resistivity, in µΩ·cm": 12.9, "the same from each cell alone, µΩ·cm": [15.4, 11.3, 12.1], "the same from η of 0.2 to 0.6 eV, µΩ·cm": 15.8, "the same for the perfect crystal, which should give zero, µΩ·cm": 0.7, "states at the Fermi level, per eV and atom": 0.36, "the perfect crystal's states there": 0.25}}, "the methods' range, as % of their mean": 5, "the resistivity over the number of defects for each 100 of all the sites, µΩ·cm": {"r²SCAN": 4.8, "PBEsol": 4.6, "LDA": 4.6}, "each element's rough share of the states at the Fermi level within the atoms' spheres, in r²SCAN, %": {"Rh": 82, "Al": 5, "Ni": 12}, "the relaxed cells, in PBEsol": {"density, g/cm³": 8.08, "the perfect crystal's density, g/cm³": 8.22, "swelling over the perfect crystal with as many sites, % by volume (unsure by 0.5 points or more)": -0.2, "the largest principal strain of any cell against the perfect crystal, at equal volumes, % (unsure by up to 2 points)": 0.2, "rms move of the atoms from their sites, Å": 0.02, "shortest and typical distance from an atom of the first element to the nearest of the second, Å": {"Ni–Ni": [3.04, 4.33], "Ni–Rh": [2.94, 2.95], "Ni–Al": [2.51, 2.53], "Rh–Rh": [2.95, 2.96], "Rh–Al": [2.55, 2.57], "Al–Al": [2.87, 2.96]}}, "the first cell": {"vectors, Å": [[-0.002, -11.875, 5.93], [2.976, -5.948, -11.883], [14.838, 2.97, 2.962]], "atoms, Å": [["Al", 4.49, -10.38, -7.4], ["Al", 4.46, -16.35, -4.47], ["Al", 4.48, -13.36, -4.49], ["Al", 4.46, -13.36, -1.5], ["Al", 4.5, -10.39, -4.52], ["Al", 4.46, -10.39, -1.5], ["Al", 4.47, -10.41, 1.49], ["Al", 4.47, -10.42, 4.43], ["Al", 4.46, -7.46, -7.43], ["Al", 4.47, -7.45, -4.49], ["Al", 4.45, -7.43, -1.5], ["Al", 4.45, -7.42, 1.49], ["Al", 4.43, -7.41, 4.47], ["Al", 4.46, -4.46, -7.43], ["Al", 4.46, -4.46, -4.47], ["Al", 4.45, -4.45, -1.49], ["Al", 4.45, -4.45, 1.49], ["Al", 7.38, -10.39, -7.39], ["Al", 4.47, -13.35, 1.49], ["Al", 4.47, -1.47, -1.5], ["Al", 4.46, -1.47, 1.51], ["Al", 7.44, -16.36, -4.45], ["Al", 7.4, -13.36, -4.49], ["Al", 7.42, -13.36, -1.51], ["Al", 7.37, -10.39, -4.52], ["Al", 7.41, -10.4, -1.5], ["Al", 7.4, -10.41, 1.49], ["Al", 7.4, -10.41, 4.43], ["Al", 7.42, -7.43, -7.43], ["Al", 7.4, -7.44, -4.49], ["Al", 7.42, -7.43, -1.5], ["Al", 7.41, -7.42, 1.48], ["Al", 7.41, -7.42, 4.45], ["Al", 10.38, -13.37, -4.47], ["Al", 7.44, -4.48, -7.44], ["Al", 7.42, -4.46, -4.46], ["Al", 7.42, -4.45, -1.49], ["Al", 7.41, -4.45, 1.48], ["Al", 10.39, -10.4, -7.43], ["Al", 7.4, -13.35, 1.48], ["Al", 7.4, -1.47, -1.51], ["Al", 7.4, -1.47, 1.5], ["Al", 10.37, -7.41, -7.45], ["Al", 10.37, -4.48, -10.38], ["Al", 10.38, -13.37, -1.5], ["Al", 10.38, -10.4, -4.47], ["Al", 10.38, -10.4, -1.5], ["Al", 10.39, -10.4, 1.47], ["Al", 10.38, -10.4, 4.44], ["Al", 10.38, -7.43, -4.47], ["Al", 10.38, -7.43, -1.5], ["Al", 10.39, -7.42, 1.47], ["Al", 10.38, -7.42, 4.44], ["Al", 13.36, -13.37, -4.47], ["Al", 10.37, -4.48, -7.45], ["Al", 10.38, -4.46, -4.46], ["Al", 10.38, -4.45, -1.5], ["Al", 10.39, -4.45, 1.48], ["Al", 10.39, -4.45, 4.45], ["Al", 10.39, -1.49, -4.46], ["Al", 10.39, -1.49, -1.49], ["Al", 10.39, -1.48, 1.48], ["Al", 13.36, -7.43, -7.43], ["Al", 10.39, 1.48, 1.48], ["Al", 13.36, -13.37, -1.5], ["Al", 13.36, -10.4, -4.47], ["Al", 13.36, -10.4, -1.5], ["Al", 13.36, -10.4, 1.47], ["Al", 13.36, -10.4, 4.43], ["Al", 13.36, -7.43, -4.47], ["Al", 13.36, -7.42, -1.5], ["Al", 13.36, -7.42, 1.47], ["Al", 13.36, -7.42, 4.44], ["Al", 13.36, -7.42, 7.41], ["Al", 13.36, -4.46, -7.43], ["Al", 13.38, -4.44, -4.45], ["Al", 13.38, -4.44, -1.52], ["Al", 13.36, -4.45, 1.47], ["Al", 13.36, -4.45, 4.45], ["Al", 16.34, -10.39, -4.47], ["Al", 13.38, -1.51, -4.45], ["Al", 13.38, -1.51, -1.52], ["Al", 13.36, -1.49, 1.48], ["Al", 13.38, -1.46, 4.47], ["Al", 13.36, 1.48, 1.48], ["Al", 16.35, -4.48, -7.41], ["Al", 16.33, -13.37, -1.5], ["Al", 16.33, -10.39, -1.51], ["Al", 16.33, -10.39, 1.46], ["Al", 1.49, -13.37, 1.47], ["Al", 16.35, -7.41, -4.48], ["Al", 16.33, -7.42, -1.51], ["Al", 1.49, -10.39, -1.5], ["Al", 1.49, -10.39, 1.48], ["Al", 1.49, -10.4, 4.45], ["Al", 16.33, -4.46, -4.47], ["Al", 16.31, -4.44, -1.52], ["Al", 1.49, -7.42, -1.49], ["Al", 1.49, -7.42, 1.49], ["Al", 4.48, -13.36, -7.41], ["Al", 16.32, -1.51, -4.45], ["Al", 1.47, -4.48, -4.48], ["Al", 1.49, -4.46, -1.49], ["Al", 1.47, -4.43, 1.51], ["Al", 1.49, -1.49, -1.49], ["Al", 4.45, -7.46, -10.37], ["Ni", 2.99, -8.92, -8.9], ["Ni", 5.94, -11.92, -5.96], ["Ni", 5.93, -11.88, 2.95], ["Ni", 5.94, -8.87, -5.96], ["Ni", 8.9, -5.95, -8.89], ["Ni", 14.85, -2.98, -2.99], ["Rh", 2.99, -11.88, -8.9], ["Rh", 2.98, -5.96, -11.88], ["Rh", 2.98, -14.85, -5.95], ["Rh", 2.98, -14.85, -2.99], ["Rh", 2.99, -11.87, -5.95], ["Rh", 2.98, -11.87, -2.99], ["Rh", 2.98, -11.88, -0.01], ["Rh", 2.97, -11.88, 2.96], ["Rh", 2.97, -8.91, -5.95], ["Rh", 2.98, -8.91, -2.98], ["Rh", 2.97, -8.91, 0.0], ["Rh", 2.97, -8.91, 2.97], ["Rh", 2.97, -5.96, -8.91], ["Rh", 2.98, -5.95, -5.95], ["Rh", 2.97, -5.94, -2.99], ["Rh", 2.97, -5.94, -0.01], ["Rh", 2.96, -5.93, 2.98], ["Rh", 2.97, -2.98, -5.95], ["Rh", 2.97, -2.97, -2.98], ["Rh", 2.97, -2.97, 0.0], ["Rh", 2.98, -0.02, 0.0], ["Rh", 5.95, -14.87, -5.95], ["Rh", 5.94, -14.86, -2.99], ["Rh", 5.94, -11.88, -3.0], ["Rh", 5.94, -11.87, -0.01], ["Rh", 5.95, -8.91, -8.91], ["Rh", 5.94, -8.92, -2.99], ["Rh", 5.93, -8.91, 0.0], ["Rh", 5.93, -8.91, 2.97], ["Rh", 5.93, -8.92, 5.93], ["Rh", 5.94, -5.95, -8.91], ["Rh", 5.95, -5.93, -5.95], ["Rh", 5.93, -5.95, -2.98], ["Rh", 5.93, -5.94, 0.0], ["Rh", 5.92, -5.93, 2.97], ["Rh", 5.94, -2.96, -5.94], ["Rh", 5.93, -2.97, -2.97], ["Rh", 5.93, -2.96, 0.0], ["Rh", 5.94, -2.96, 2.97], ["Rh", 5.93, 0.0, 0.0], ["Rh", 8.9, -14.86, -2.99], ["Rh", 8.9, -11.88, -5.95], ["Rh", 8.9, -11.87, -2.99], ["Rh", 8.9, -11.88, -0.01], ["Rh", 8.9, -11.88, 2.96], ["Rh", 8.9, -8.91, -5.96], ["Rh", 8.89, -8.91, -2.99], ["Rh", 8.9, -8.91, -0.01], ["Rh", 8.9, -8.91, 2.96], ["Rh", 8.89, -8.91, 5.93], ["Rh", 8.9, -5.94, -5.95], ["Rh", 8.9, -5.94, -2.97], ["Rh", 8.9, -5.94, 0.0], ["Rh", 8.9, -5.94, 2.96], ["Rh", 8.9, -2.98, -5.95], ["Rh", 8.89, -2.97, -2.98], ["Rh", 8.9, -2.96, -0.01], ["Rh", 8.9, -2.96, 2.96], ["Rh", 8.89, 0.0, 0.0], ["Rh", 11.87, -14.86, -2.99], ["Rh", 11.88, -11.88, -5.95], ["Rh", 11.87, -11.88, -2.99], ["Rh", 11.87, -11.88, -0.02], ["Rh", 11.88, -11.88, 2.95], ["Rh", 11.88, -8.91, -5.95], ["Rh", 11.87, -8.91, -2.98], ["Rh", 11.87, -8.91, -0.02], ["Rh", 11.87, -8.91, 2.95], ["Rh", 11.87, -8.91, 5.92], ["Rh", 11.87, -5.95, -8.92], ["Rh", 11.87, -5.94, -5.95], ["Rh", 11.87, -5.94, -2.98], ["Rh", 11.87, -5.94, -0.02], ["Rh", 11.87, -5.94, 2.96], ["Rh", 11.87, -5.94, 5.93], ["Rh", 11.88, -2.98, -5.95], ["Rh", 11.87, -2.97, -2.98], ["Rh", 11.88, -2.97, -0.01], ["Rh", 11.88, -2.97, 2.96], ["Rh", 11.87, 0.0, -0.01], ["Rh", 11.88, 0.0, 2.97], ["Rh", 14.85, -14.86, -2.99], ["Rh", 14.85, -11.89, -2.99], ["Rh", 14.84, -11.89, -0.02], ["Rh", 14.85, -11.88, 2.94], ["Rh", 14.86, -8.91, -5.95], ["Rh", 14.84, -8.92, -2.99], ["Rh", 14.85, -8.91, -0.02], ["Rh", 14.84, -8.9, 2.95], ["Rh", 14.83, -8.92, 5.92], ["Rh", 14.85, -5.94, -5.95], ["Rh", 14.84, -5.94, -2.99], ["Rh", 14.84, -5.94, -0.02], ["Rh", 14.84, -5.93, 2.95], ["Rh", 14.85, -5.94, 5.93], ["Rh", 14.85, -2.98, -5.95], ["Rh", 14.84, -2.97, -0.02], ["Rh", 14.84, -2.96, 2.97], ["Rh", 14.84, -0.01, -0.02], ["Rh", 14.85, 0.0, 2.96]]}, "notes_on_the_results": {"doubts": ["In r²SCAN, PBEsol and LDA a higher range of η moves the value by over 20%."]}, "run_times": ["relaxations with the learned potential PET-MAD, and not DFT, 4 runs (212 atoms): 20 to 36 s each on 4 vCPUs (AMD EPYC, Intel Xeon).", "PBEsol test for moments, in VASP, 3 runs (212 atoms): 1,747 to 2,327 s each on 32 vCPUs (AMD EPYC, Intel Xeon).", "PBEsol relaxation, in VASP, 4 runs (212 atoms): 643 to 1,682 s each on 32 vCPUs (AMD EPYC, Intel Xeon).", "r²SCAN single point with optical matrix elements, in VASP, 6 runs (212 atoms): 1,139 to 4,298 s each on 32 vCPUs (AMD EPYC, Intel Xeon).", "PBEsol single point with optical matrix elements, in VASP, 6 runs (212 atoms): 793 to 3,497 s each on 32 vCPUs (AMD EPYC, Intel Xeon).", "LDA single point with optical matrix elements, in VASP, 6 runs (212 atoms): 850 to 3,188 s each on 32 vCPUs (AMD EPYC, Intel Xeon)."]}